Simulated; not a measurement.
{"formula": "Y4GaAlO", "space_group": "Cmcm", "property": "orbital make-up of the electronic states", "method": {"name": "r²SCAN, with Löwdin's projections of the states", "program": "our DFT code", "known_error": "In our tests on 61 crystals, our DFT code and VASP agreed within 0.05 eV on a centre and 1 point on a share nine times in ten, but another choice of orbitals often changes a share by 10 to 60% of itself, and typically moves a centre by 0.1 eV, or by 0.3 for an early metal's d and 0.7 for a metal's p."}, "notes": ["Our DFT code projects the states on free atoms' orbitals, made orthogonal by Löwdin's method, and our own script averages over energy, so counts and shares are approximate.", "A shell's centre is the mean energy of the middle 80% of its filled states, over all its element's atoms, and its marks are the means around their 10% and 90% points. Its count includes its share of the bonds, so a formally empty shell has one too.", "What a shell has below the lowest energy that is counted, as in the 2s bands of N, O and F, is left out, so its count can be short.", "Energies are from the Fermi level, and states are counted down to −12 eV, or −17 for Ga 4s. A shell may have gaps between its marks, so its centre is a mean and needn't be a level. Weight in a distant band can pull a mark far out, and the centre too.", "Densities of states are of both spins, and are converged to about 5%, except beside narrow peaks and in dips. Those at the Fermi level are averaged over about 0.1 eV, so beside a steep edge they take in its tail.", "The rest of the states lies in shells that aren't named, such as most elements' outer s, or in no orbital, as between the atoms. Most metals' empty p shells aren't projected on, so their neighbours' counts and shares take in part of that weight.", "The d shell of Y is wide enough to take in part of the neighbours' states, so its weight in the filled states and at the Fermi level can be too high."], "values": {"filled_shells": {"Y 4d": {"electrons_per_atom": 1.8, "centre_eV": -2.16, "lower_mark_eV": -6.2, "upper_mark_eV": -0.5}, "Ga 4s": {"electrons_per_atom": 1.2, "centre_eV": -6.15, "lower_mark_eV": -6.8, "upper_mark_eV": -4.6}, "Ga 4p": {"electrons_per_atom": 2.7, "centre_eV": -1.48, "lower_mark_eV": -2.8, "upper_mark_eV": -0.6}, "Al 3p": {"electrons_per_atom": 2.6, "centre_eV": -1.44, "lower_mark_eV": -2.7, "upper_mark_eV": -0.5}, "O 2p": {"electrons_per_atom": 4.8, "centre_eV": -6.21, "lower_mark_eV": -7.0, "upper_mark_eV": -5.3}}, "states_at_the_fermi_level_per_eV_per_atom": 0.29, "mean_states_per_eV_per_atom_in_ranges_from_the_fermi_level": {"−1.5 to 0 eV": 0.68, "−0.3 to 0 eV": 0.25, "0 to 0.3 eV": 0.56, "0 to 1.5 eV": 0.76}, "shares_at_the_fermi_level_percent": {"Y 4d": 64, "Al 3p": 15, "Ga 4p": 12, "O 2p": 1, "Ga 4s": 1, "the rest": 8}, "states_at_the_fermi_level_per_eV_per_atom_of_its_element": {"Y 4d": 0.33, "Ga 4s": 0.013, "Ga 4p": 0.24, "Al 3p": 0.3, "O 2p": 0.02}}, "structure": {"cell": {"a": 6.442, "b": 15.924, "c": 6.444}, "sites": [["Y", "4c", 0, 0.0727, 0.25], ["Y", "4c", 0, 0.4187, 0.25], ["Y", "8d", 0.25, 0.25, 0], ["Ga", "4c", 0, 0.8837, 0.25], ["Al", "4c", 0, 0.6126, 0.25], ["O", "4c", 0, 0.2552, 0.25]], "relaxed_in": "r²SCAN", "starting_structure": "a calculated one from the Alexandria database"}, "ground_state": {"method": "r²SCAN", "program": "our DFT code", "energy_above_hull_meV_per_atom": 79, "magnetic_order": "none"}, "notes_on_the_results": {"notes": ["Within 1.5 eV of the Fermi level the density of states, per eV and atom and averaged over about 0.1 eV, is highest (1.37) at −1.10 eV. It stays above half of that from −1.28 to −0.53 eV. Within 1.5 eV of the Fermi level it is lowest (0.22) at −0.25 eV."]}, "run_times": {"this_property": ["Our DFT code, r²SCAN single point with density of states (14 atoms, 6×6×6 k-mesh, 1,210-point k-mesh for the density of states): 32 s on 16 vCPUs (AMD EPYC)."]}}